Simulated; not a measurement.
{"series": "Adatoms on Cu(111) with a quarter monolayer of I", "what_changes": "the adatom", "about": "These values are gathered from the members' own records, and the series may have further members that aren't given here. A pair of members is compared in the methods that have both. The methods disagree on it if two put it in opposite orders, each by more than any stated margin, and it's otherwise too close to tell if one is within that margin. Signs are counted likewise. A percentage is null where the mean size is within the margin. Agreement between methods doesn't show that they're right.", "quantities": [{"quantity": "barrier for hopping, in the easiest direction, in eV", "methods_and_checks": ["Plane-wave PAW in the DFT code. Sites and paths were searched on a learned potential that was corrected to each member's first method, and were converged in every semilocal one, while any hybrid's values are single points. A barrier for hopping is the highest saddle on the lowest route that was found from the adatom's lowest site to a copy of it, less that site's energy. On flat faces, mostly of metals, r²SCAN+rVV10's barriers have a median error of 26% against 87 measurements, which misses our mark of 20%. No strained, capped, alloyed or partly covered metal was among them."], "members": [{"member": "Co", "note": "Its own record lists a doubt. In r²SCAN+rVV10 its slab has a lower, reconstructed top layer, from which any adsorption energy counts.", "r²SCAN+rVV10": 0.178, "PBEsol": 0.278, "RPBE": 0.124}, {"member": "Cu", "note": "In r²SCAN+rVV10 and PBEsol its slab has a lower, reconstructed top layer, from which any adsorption energy counts.", "r²SCAN+rVV10": 0.135, "PBEsol": 0.161, "RPBE": 0.121}, {"member": "Ru", "note": "Its own record lists a doubt, and the adatom is only metastable on the surface. A rearranged structure has an adsorption energy of -4.42 eV in r²SCAN+rVV10.", "r²SCAN+rVV10": 0.16, "PBEsol": 0.216, "RPBE": 0.105}], "agreement": {"margin": 0.02, "all methods": {"on_each_member's_sign": {"agree": 3, "disagree": 0}, "on_each_pair's_order": {"agree": 0, "disagree": 0, "too_close_to_tell": 3}}, "PBEsol against r²SCAN+rVV10": {"on_each_member's_sign": {"agree": 3, "disagree": 0}, "on_each_pair's_order": {"agree": 2, "disagree": 0, "too_close_to_tell": 1}, "mean_difference": 0.0607, "mean_absolute_difference_as_percent_of_the_mean_size": 38.5, "mean_absolute_difference_in_changes_between_members_as_percent_of_their_mean_size": 172.1}, "RPBE against r²SCAN+rVV10": {"on_each_member's_sign": {"agree": 3, "disagree": 0}, "on_each_pair's_order": {"agree": 0, "disagree": 0, "too_close_to_tell": 3}, "mean_difference": -0.041, "mean_absolute_difference_as_percent_of_the_mean_size": 26.0, "mean_absolute_difference_in_changes_between_members_as_percent_of_their_mean_size": 95.3}}}, {"quantity": "adsorption energy, in eV", "methods_and_checks": ["Plane-wave PAW in the DFT code. Sites and paths were searched on a learned potential that was corrected to each member's first method, and were converged in every semilocal one, while any hybrid's values are single points. An adsorption energy is from the clean slab and the free atom, and is negative where the atom binds. Against 26 measured adsorption energies of metal atoms, nearly all on metals, r²SCAN+rVV10's median error is 26% (0.53 eV; always guessing the measured median gives 15%), and it binds too strongly in 21. That misses our mark of 10%."], "members": [{"member": "Co", "note": "Its own record lists a doubt. In r²SCAN+rVV10 its slab has a lower, reconstructed top layer, from which any adsorption energy counts.", "r²SCAN+rVV10": -3.77, "PBEsol": -4.274, "RPBE": -3.026}, {"member": "Cu", "note": "In r²SCAN+rVV10 and PBEsol its slab has a lower, reconstructed top layer, from which any adsorption energy counts.", "r²SCAN+rVV10": -3.57, "PBEsol": -3.552, "RPBE": -2.619}, {"member": "Mo", "note": "Its own record lists a doubt, and the adatom is only metastable on the surface. A rearranged structure has an adsorption energy of -3.78 eV in r²SCAN+rVV10.", "r²SCAN+rVV10": -3.449, "PBEsol": -4.186, "RPBE": -3.323}, {"member": "Ru", "note": "Its own record lists a doubt, and the adatom is only metastable on the surface. A rearranged structure has an adsorption energy of -4.42 eV in r²SCAN+rVV10.", "r²SCAN+rVV10": -4.211, "PBEsol": -5.161, "RPBE": -3.521}, {"member": "W", "note": "Its own record lists a doubt, and the adatom is only metastable on the surface.", "r²SCAN+rVV10": -4.814, "PBEsol": -5.25, "RPBE": -4.279}], "agreement": {"margin": 0.02, "all methods": {"on_each_member's_sign": {"agree": 5, "disagree": 0}, "on_each_pair's_order": {"agree": 8, "disagree": 2}}, "PBEsol against r²SCAN+rVV10": {"on_each_member's_sign": {"agree": 5, "disagree": 0}, "on_each_pair's_order": {"agree": 9, "disagree": 1}, "mean_difference": -0.522, "mean_absolute_difference_as_percent_of_the_mean_size": 13.3, "mean_absolute_difference_in_changes_between_members_as_percent_of_their_mean_size": 66.4}, "RPBE against r²SCAN+rVV10": {"on_each_member's_sign": {"agree": 5, "disagree": 0}, "on_each_pair's_order": {"agree": 8, "disagree": 2}, "mean_difference": 0.609, "mean_absolute_difference_as_percent_of_the_mean_size": 15.4, "mean_absolute_difference_in_changes_between_members_as_percent_of_their_mean_size": 55.1}}}]}